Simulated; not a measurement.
{"formula": "Ba2Cu2Se2S", "space_group": "C2/m", "property": "band gap", "method": {"name": "HSE06, without phonons or spin–orbit coupling, but for the values that name the coupling", "program": "dft", "known_error": "In our tests on 80 compounds of Cu or Ag, HSE06 missed the measured gap by 0.35 eV on average, and was usually too narrow."}, "notes": ["Coordinates of k are in the reciprocal axes of the conventional cell."], "structure": {"cell": {"a": 12.221, "b": 4.159, "c": 7.723, "beta": 121.17}, "sites": [["Ba", "4i", 0.4468, 0, 0.6869], ["Cu", "4i", 0.2122, 0, 0.0725], ["Se", "4i", 0.1839, 0, 0.7218], ["S", "2a", 0, 0, 0]], "relaxed_in": "r²SCAN+rVV10", "starting_structure": "a calculated one from the Alexandria database"}, "values": {"band_gap_eV": 1.97, "gap_type": "indirect, but nearly direct", "valence_top_at": "Γ", "conduction_bottom_at": "zone-boundary point k = (1, 0, 0)", "least_direct_gap_eV": 2.0, "least_direct_gap_at": "Γ", "band_gap_with_spin_orbit_eV": 1.94}, "ground_state": {"method": "r²SCAN+rVV10", "program": "dft", "energy_above_hull_meV_per_atom": 59, "band_gap_eV": 1.25, "magnetic_order": "none"}, "notes_on_the_results": {"notes": ["The gap with spin–orbit coupling is HSE06's, less the 0.03 eV that the coupling takes from the gap in r²SCAN on this structure."]}, "run_times": {"this_property": ["HSE06 single point with band energies (7 atoms, 108 k-points, bands at 3 k-points): 24 s on 16 vCPUs (AMD EPYC).", "r²SCAN single point, 2 runs (7 atoms): 8 s (60 k-points) and 17 s (225 k-points) on 4 vCPUs (AMD EPYC).", "r²SCAN single point with band energies, 2 runs (7 atoms, 60 k-points): 7 s (bands at 10 k-points) and 19 s (bands at 110 k-points) on 4 vCPUs (AMD EPYC).", "r²SCAN+SOC single point with band energies (7 atoms, 60 k-points, with a search for the band edges over many further k-points): 10 s on 16 vCPUs (AMD EPYC).", "Together these used 12 vCPU-minutes.", "Of these, the runs added for a study of the band edges with spin–orbit coupling (methods run: r²SCAN, r²SCAN+SOC) used 6.1 vCPU-minutes.", "A calculation may also rest on runs that weren't added for it."]}}